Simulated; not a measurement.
{"formula": "Li2PbOsCl8", "space_group": "P-1", "property": "refractive index and optical absorption", "method": {"name": "r²SCAN+rVV10 by independent particles, moved to HSE06's gap, without excitons, local fields, phonons or spin–orbit coupling", "program": "dft", "known_error": "We have no test on magnets, and in our tests on 54 other crystals with direct gaps over 1.2 eV, it missed the refractive index measured below the gap by 3% on average."}, "notes": ["Spin–orbit coupling, which is left out, may change the gap and this spectrum.", "The onsets share the error of HSE06's gap. In our one test on a magnet of a 4d or 5d metal HSE06's gap was about 2 eV wider than the measured one, and in 44 magnetic insulators of 3d metals it missed by 0.7 eV on average.", "The remaining notes are on the crystal's structure and ground state.", "Without a U, the gap in r²SCAN+rVV10 of a compound with moments on an open d shell can be several times too narrow.", "The magnetic orders were compared without spin–orbit coupling, which is strong on Os, and can change which is lowest.", "r²SCAN+rVV10 can choose the wrong magnetic order, or give one to a crystal that really has none."], "caution": "Some of these results are doubtful; see the notes after them.", "structure": {"cell": {"a": 6.13, "b": 6.35, "c": 8.103, "alpha": 67.67, "beta": 89.1, "gamma": 79.63}, "sites": [["Li", "2i", 0.4672, 0.3233, 0.1927], ["Pb", "1a", 0, 0, 0], ["Os", "1b", 0, 0, 0.5], ["Cl", "2i", 0.0778, 0.2693, 0.2188], ["Cl", "2i", 0.142, 0.2122, 0.6405], ["Cl", "2i", 0.3457, 0.7739, 0.5209], ["Cl", "2i", 0.4343, 0.7258, 0.0723]], "relaxed_in": "r²SCAN+rVV10", "starting_structure": "a calculated one from the Alexandria database"}, "values": {"refractive_index_at_long_wavelengths": 2.08, "electronic_permittivity": 4.34, "refractive_index_at_589_nm": 1.98, "refractive_index_at_589_nm_by_polarisation": {"at 17° from c": 1.8, "at 41° from b": 1.89, "nearly perpendicular to the bc plane": 2.22}, "birefringence_at_long_wavelengths": 0.22, "birefringence_at_589_nm": 0.427, "abbe_number": null, "onset_of_direct_absorption_at_1_per_μm_eV": 1.47, "onset_above_band_gap_eV": 0.08, "onset_of_direct_absorption_at_10_per_μm_eV": 1.59, "direct_absorption_at_589_nm_per_μm": 0.99, "efficiency_of_an_ideal_solar_cell_0.5_μm_thick_by_direct_absorption_percent": 27.1}, "ground_state": {"method": "r²SCAN+rVV10", "program": "dft", "energy_above_hull_meV_per_atom": 56, "magnetic_order": "antiferromagnetic"}, "notes_on_the_results": {"notes": ["Every transition is moved up by 1.00 eV, which makes the least direct gap 1.47 eV, as in HSE06. The band gap in HSE06 is 1.39 eV, and without phonons nothing is absorbed between the two.", "The transition across r²SCAN+rVV10's least direct gap is forbidden or nearly so: its Kane energy 2|p|²/m is under 0.01 eV. No transition at that point up to 3.0 eV higher has a mean Kane energy of 1 eV.", "Some polarisation reaches 1 per μm at 1.47 eV, and at 1.82 eV all of them do, a spread of 0.35 eV. The first polarisation lies at 4° from c and the last at 25° from a, 85° apart.", "Up to 8 eV, the mean ε₂, smoothed by 0.1 eV, has peaks of 2.2 at 1.6 eV, 1.1 at 2.6 eV, 1.9 at 3.6 eV and 4.9 at 6.8 eV.", "Light of 589 nm lies above the direct gap, so the index there is the real part of a complex one, which we haven't tested and which can change fast with the wavelength. The mean index rises by 0.4737 from 656 to 486 nm, for an Abbe number of 2.1, which doesn't count, since the crystal absorbs at or near those wavelengths.", "Sunlight (AM1.5G) offers 33.3 mA/cm² above the band gap of 1.39 eV, of which a film 500 nm thick on a mirror, with no reflection at its front, absorbs 27.0 by direct transitions. With only the radiative loss of a perfect absorber with that gap, a film's efficiency would be 27.1%. That is as uncertain as the absorption near the edge.", "The shift exceeds the gap that it corrects, so the strength of the absorption near the edge is uncertain. Where that absorption is strong, the index is uncertain too, even at long wavelengths. In a magnet one shift for all transitions is crude, and those within an ion's own shell, which colour many such crystals, are missing. With Pb, spin–orbit coupling could lower the edge by anything from almost nothing to about 1.2 eV, and no value from this spectrum is corrected for that. If p, d or f levels of Pb and Os form a band edge, spin–orbit coupling mixes them, which can brighten a weak or forbidden transition, though not one that parity forbids, and can shrink the spread between polarisations."]}, "run_times": {"this_property": ["HSE06 single point with band energies (24 atoms, 18 k-points, bands at 8 k-points, spin-polarised): 84 s on 32 vCPUs (Intel Xeon).", "r²SCAN+rVV10 single point with independent-particle optics (24 atoms, 72 k-points, 36-point k-mesh for the optics, 208 bands, k·p interpolation between the k-points, spin-polarised): 3.4 min on 16 vCPUs (AMD EPYC).", "r²SCAN+rVV10 single point with independent-particle optics (24 atoms, 72 k-points, 1 k-point for the optics, 40 empty bands, spin-polarised): 1.9 min on 16 vCPUs (Intel Xeon).", "Together these used 2.2 vCPU-hours."]}}